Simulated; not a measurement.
{"formula": "Hf2Ni6Ga", "space_group": "P-3m1", "property": "electric field gradients and quadrupole couplings", "method": {"name": "r²SCAN", "program": "our DFT code", "known_error": "In our tests on 74 crystals, 83 quadrupole couplings of various elements lay typically 10% from the measured ones, and within 25% four times in five, though small ones can be far off."}, "notes": ["The gradients are for atoms at rest. Vzz is the tensor's principal value of largest size. A coupling is the size of eQVzz/h, for the isotope's tabulated quadrupole moment Q (Stone, IAEA, INDC(NDS)-0833, 2021).", "Spin–orbit coupling is left out, which can move the gradients at and beside Hf. In our tests it moved some heavy elements' by next to nothing, and Bi's in Bi₂Se₃ by over half.", "The gradient at Ni is less sure than the known error says. In our repeats of gradients over 0.3 × 10²¹ V/m² that passed our other checks, our DFT code's and VASP's sizes differed by over a quarter at 17 of 48 sites of Ni and 12 of 44 of Ir, against 4% of all others."], "caution": "Some of these results are doubtful; see the notes after them.", "values": {"sites": {"Hf": {"Vzz_1e21_V_per_m2": 2.58, "asymmetry": 0.0, "isotope": "177Hf", "quadrupole_coupling_size_MHz": 211, "highest_NQR_line_MHz": 45.1}, "Ni": {"Vzz_1e21_V_per_m2": -2.36, "asymmetry": 0.83, "isotope": "61Ni", "quadrupole_coupling_size_MHz": 9.24, "highest_NQR_line_MHz": 5.12}, "Ga": {"Vzz_1e21_V_per_m2": -5.85, "asymmetry": 0.0, "Vzz_axis": "along c", "isotope": "69Ga", "quadrupole_coupling_size_MHz": 24.2, "highest_NQR_line_MHz": 12.1}}}, "structure": {"cell": {"a": 5.028, "c": 5.378}, "sites": [["Hf", "2d", "1/3", "2/3", 0.1617], ["Ni", "6i", 0.1759, 0.8241, 0.6715], ["Ga", "1a", 0, 0, 0]], "relaxed_in": "r²SCAN", "starting_structure": "a calculated one from the Alexandria database"}, "ground_state": {"method": "r²SCAN", "program": "our DFT code", "energy_above_hull_meV_per_atom": 91, "magnetic_order": "none"}, "notes_on_the_results": {"notes": ["By Löwdin's projections, Ga's p orbital along the axis of Vzz holds 0.96 electrons, and the two across it 0.93 each on average. These counts move charge from anions to cations, so they compare only between sites with like neighbours, and to about 0.03 electron. In our tests an imbalance of under 0.2 electron followed the gradient poorly.", "At Hf and Ni, a coarser mesh of k-points may change the gradient by up to a quarter, or by 0.04 × 10²¹ V/m² where it is small.", "Where the asymmetry is near 1, Vzz's sign and axis say little."]}, "run_times": {"this_property": ["Our DFT code, r²SCAN single point with electric field gradients, 2 runs (9 atoms): 18 s (1,764 k-points) and 34 s (3,840 k-points) on 16 vCPUs (Intel Xeon).", "Our DFT code, r²SCAN single point (9 atoms, 900 k-points): 51 s on 4 vCPUs (Intel Xeon).", "Together these used 17 vCPU-minutes."]}}